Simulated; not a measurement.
{"material": "amorphous Si₀.₈Sc₀.₂O₁.₆₃N₀.₁₈ on monolayer WSe₂", "family": "amorphous insulators on monolayer channels", "design": {"channel": "WSe2", "host": "Si", "guest": "Sc", "share": 0.2, "nitrogen": 0.1}, "what": "one periodic stack of amorphous Si₀.₈Sc₀.₂O₁.₆₃N₀.₁₈ and monolayer WSe₂, with two interfaces", "formula": "Sc10W12H8N10O84Se24Si40", "method": "A stack is periodic, with one perfect trigonal prismatic sheet of 12 formula units between the two faces of a film of the insulator. The film was melted and quenched alone by the learned potential PET-MAD, with every mass set to 25 u, and four hydrogens on each face, which extra anions balance (two H₂O in an oxide). Restraints kept it within 21 Å, the anions apart, and each hydrogen on an anion near its face. That potential, with D3's dispersion, laid the sheet on the film and set the stack's height. Then r²SCAN+rVV10 relaxed its atoms for up to about eight steps at Γ, and r²SCAN at one other k-point lined up the sheet and the film's middle by the potentials at their atoms. The insulator's edges are medians over 6 cells of the glass alone, which PET-MAD quenched and r²SCAN relaxed. They are from PBE0 with 1/ε∞ of exact exchange, in one snapshot of PET-MAD's zero-point and 300 K vibrations. The sheet is cut from the 2H crystal, as r²SCAN+rVV10 relaxes that. Its edges are the free sheet's in HSE06, each moved as spin–orbit coupling moves r²SCAN's. The code is our DFT code, but for the crystal, the spin–orbit shifts and the glass's ε∞, which are VASP's.", "check_against_measurements": {"summary": "This method failed its check, against 20 barriers for holes by photoemission on MoS₂ and WS₂ of one or more layers. A change of insulator was 1.31 eV off (root mean square), where 0.5 was allowed and predicting no change gives 1.28. The values were 1.0 eV off, and the worst, one each of TiO₂ and ZnO, 2.5 eV. Three changes of channel on silica were 0.95 eV off, against 0.57. Six conduction edges by internal photoemission were from 0.4 eV too low to 1.4 eV too high. These figures are from before hydrogen was tethered to the anions in the melt. The channel's gap, which the barrier for electrons subtracts, is unchecked, as are the density, the permittivity and the bonds.", "properties": {}}, "caveats": ["The barriers rest on the dipoles of the film's faces, which the potential and the assumed amount of hydrogen set, and the standard errors leave that out. The potential feels no long-range field, and nothing keeps a film unpolarised. So a stack's barriers are for the film's middle, between faces whose own can differ by 2 eV. An insulator that is grown on a sheet may meet it quite differently, and its screening of the sheet's gap isn't included.", "A stack has a gap if r²SCAN gives it over 0.3 eV at its one k-point. The others are averaged in, and the mean is unsound if they are the majority.", "By our own rule, a cell is partly crystallised if its cations' strongest Bragg peak is over half a perfect crystal's. Glassy ones have 0.15 to 0.4 of it, and some lie between.", "The hybrid's gaps of these glasses can miss those of real films by about 2 eV either way. Silica's is 9.9 eV against a measured 8.9 (Afanas'ev and Stesmans, 2000).", "The quick quench leaves defects in some films, such as molecules of water, or silicon with under four anions."], "against_photoemission": "This very pair wasn't compared. In the check's SiO₂ on multilayer WSe₂, the insulator's conduction edge over the channel's valence edge is 0.41 eV below one group's measured value. Nitrogen moves the valence edge, and this design may miss by another amount.", "this_stack": {"electron_barrier_ev": 1.859, "hole_barrier_ev": 3.808, "r2scan_gap_at_one_k_point_ev": 2.309}, "mean_of_all_stacks": {"electron_barrier_ev": 1.997, "hole_barrier_ev": 3.656, "percent_with_a_gap": 100.0}, "partly_crystallised": false, "strongest_bragg_peak_of_the_cations": 0.136, "closest_pair_across_without_hydrogen": {"atoms": "Se–O", "angstrom": 3.11}, "hydrogens_on_no_anion": 0, "quench_ps": 13.8, "structure_from_learned_potential": {"lattice_angstrom": [[11.424, 0.0, 0.0], [-5.712, 9.894, 0.0], [0.0, 0.0, 27.882]], "sites_fractional": [["W", 0.1586, 0.6689, 0.0606], ["Se", 0.8247, 0.3344, 0.0015], ["Se", 0.8244, 0.3364, 0.121], ["W", 0.3248, 0.0022, 0.061], ["Se", 0.9913, 0.6689, 0.0012], ["Se", 0.99, 0.6693, 0.1189], ["W", 0.1592, 0.1688, 0.0619], ["Se", 0.8239, 0.8364, 0.0014], ["Se", 0.8243, 0.8347, 0.121], ["W", 0.3247, 0.5021, 0.0612], ["Se", 0.9912, 0.1686, 0.0039], ["Se", 0.9914, 0.169, 0.1214], ["W", 0.4912, 0.8359, 0.0611], ["Se", 0.1577, 0.5013, 0.0015], ["Se", 0.1586, 0.5032, 0.1207], ["W", 0.4912, 0.3353, 0.0612], ["Se", 0.1586, 0.0032, 0.0013], ["Se", 0.1576, 0.001, 0.1209], ["W", 0.6576, 0.6689, 0.061], ["Se", 0.3242, 0.3348, 0.0016], ["Se", 0.3253, 0.3362, 0.1212], ["W", 0.8231, 0.0011, 0.062], ["Se", 0.491, 0.6691, 0.0014], ["Se", 0.4912, 0.6692, 0.1208], ["W", 0.6577, 0.1687, 0.0614], ["Se", 0.3252, 0.8359, 0.0011], ["Se", 0.3237, 0.8349, 0.1206], ["W", 0.823, 0.501, 0.0605], ["Se", 0.4917, 0.1688, 0.0014], ["Se", 0.4909, 0.1687, 0.121], ["W", 0.9908, 0.8368, 0.0606], ["Se", 0.6569, 0.5018, 0.0011], ["Se", 0.6581, 0.5023, 0.1206], ["W", 0.9912, 0.3364, 0.0618], ["Se", 0.6583, 0.0024, 0.0017], ["Se", 0.6568, 0.0021, 0.1213], ["O", 0.9267, 0.4453, 0.5942], ["Si", 0.4271, 0.1212, 0.5894], ["O", 0.9845, 0.2472, 0.6114], ["N", 0.7473, 0.2651, 0.268], ["Si", 0.2377, 0.1535, 0.3236], ["O", 0.9798, 0.349, 0.4274], ["O", 0.6654, 0.4238, 0.3188], ["O", 0.5086, 0.1037, 0.5433], ["Si", 0.29, 0.5512, 0.5953], ["O", 0.5902, 0.2652, 0.8053], ["N", 0.2361, 0.4502, 0.4472], ["O", 0.1028, 0.8376, 0.6378], ["O", 0.1567, 0.3716, 0.3249], ["Si", 0.0077, 0.4063, 0.6315], ["O", 0.4737, 0.9514, 0.8663], ["O", 0.2056, 0.5638, 0.5485], ["Si", 0.445, 0.1846, 0.4415], ["Si", 0.6093, 0.0753, 0.5765], ["O", 0.4356, 0.9203, 0.7694], ["Si", 0.4112, 0.8442, 0.8218], ["O", 0.1802, 0.1969, 0.7496], ["Si", 0.844, 0.3516, 0.4136], ["O", 0.1203, 0.1458, 0.2894], ["O", 0.7246, 0.2294, 0.4418], ["Si", 0.1293, 0.8797, 0.5807], ["Si", 0.076, 0.6346, 0.2722], ["O", 0.828, 0.3409, 0.3563], ["O", 0.3223, 0.6275, 0.7411], ["O", 0.4731, 0.0582, 0.443], ["O", 0.845, 0.7246, 0.4235], ["O", 0.6584, 0.0053, 0.483], ["O", 0.8928, 0.8463, 0.7527], ["Si", 0.9165, 0.0469, 0.8504], ["O", 0.8327, 0.3231, 0.7687], ["O", 0.431, 0.7016, 0.4695], ["Sc", 0.0046, 0.6807, 0.4394], ["O", 0.9619, 0.9326, 0.8455], ["O", 0.4487, 0.2695, 0.602], ["Si", 0.8747, 0.8739, 0.4064], ["Si", 0.7287, 0.647, 0.6287], ["O", 0.0392, 0.971, 0.4059], ["O", 0.2684, 0.0289, 0.5842], ["O", 0.6316, 0.0053, 0.3872], ["Si", 0.9695, 0.4072, 0.7387], ["Si", 0.0127, 0.1466, 0.6522], ["O", 0.2202, 0.2161, 0.3758], ["Sc", 0.52, 0.9842, 0.7052], ["O", 0.9337, 0.3667, 0.6815], ["Si", 0.1529, 0.1167, 0.4243], ["O", 0.9355, 0.0002, 0.63], ["Si", 0.3324, 0.7237, 0.3339], ["O", 0.9112, 0.6825, 0.808], ["Si", 0.4508, 0.4112, 0.6009], ["Si", 0.6653, 0.8525, 0.8149], ["N", 0.4488, 0.6759, 0.5918], ["O", 0.1912, 0.7904, 0.5554], ["O", 0.221, 0.0104, 0.3341], ["O", 0.6899, 0.7907, 0.5084], ["O", 0.0045, 0.2988, 0.5167], ["O", 0.0866, 0.1875, 0.455], ["Si", 0.8791, 0.8026, 0.8097], ["N", 0.5295, 0.2955, 0.3973], ["O", 0.5237, 0.4747, 0.5488], ["O", 0.7205, 0.747, 0.8228], ["O", 0.1681, 0.5063, 0.6357], ["Sc", 0.9139, 0.665, 0.7387], ["O", 0.9483, 0.1302, 0.7055], ["O", 0.4081, 0.3283, 0.699], ["Sc", 0.6849, 0.5339, 0.4078], ["N", 0.4948, 0.7516, 0.8172], ["O", 0.2512, 0.7471, 0.8217], ["Si", 0.1995, 0.8998, 0.6843], ["O", 0.6067, 0.8782, 0.6665], ["O", 0.7658, 0.1912, 0.5664], ["O", 0.4967, 0.4851, 0.361], ["O", 0.8937, 0.1513, 0.324], ["O", 0.4347, 0.4884, 0.7811], ["O", 0.1109, 0.7869, 0.2858], ["Si", 0.0793, 0.3255, 0.4632], ["N", 0.1738, 0.6658, 0.464], ["O", 0.5694, 0.5179, 0.6379], ["O", 0.5765, 0.6751, 0.732], ["Sc", 0.5152, 0.6456, 0.5167], ["O", 0.0784, 0.6109, 0.2152], ["O", 0.4854, 0.2716, 0.4915], ["O", 0.8003, 0.8579, 0.3561], ["Si", 0.7586, 0.945, 0.4931], ["O", 0.8152, 0.5955, 0.5984], ["Si", 0.5128, 0.3533, 0.3449], ["Si", 0.0474, 0.2362, 0.2983], ["O", 0.9623, 0.1353, 0.802], ["O", 0.3914, 0.2596, 0.3071], ["Si", 0.8191, 0.1646, 0.2709], ["O", 0.7506, 0.9726, 0.8553], ["O", 0.5268, 0.0869, 0.6254], ["O", 0.8446, 0.4932, 0.4254], ["O", 0.323, 0.869, 0.6845], ["Si", 0.0419, 0.2031, 0.7544], ["O", 0.3114, 0.4156, 0.5961], ["N", 0.9949, 0.8719, 0.5559], ["Si", 0.2858, 0.6205, 0.4447], ["O", 0.1092, 0.8171, 0.7296], ["Sc", 0.7025, 0.9478, 0.3355], ["O", 0.6054, 0.9343, 0.5771], ["O", 0.3209, 0.6385, 0.3833], ["O", 0.924, 0.5307, 0.2921], ["Sc", 0.2275, 0.7311, 0.7519], ["Si", 0.588, 0.8124, 0.6128], ["O", 0.2787, 0.1093, 0.4451], ["O", 0.0759, 0.3583, 0.7533], ["O", 0.7073, 0.0091, 0.2655], ["O", 0.4889, 0.7725, 0.3134], ["O", 0.7037, 0.9314, 0.7634], ["O", 0.7236, 0.4207, 0.5312], ["N", 0.7277, 0.7836, 0.604], ["O", 0.6112, 0.177, 0.719], ["N", 0.8662, 0.0275, 0.5415], ["Si", 0.8867, 0.9121, 0.5782], ["Si", 0.5914, 0.4189, 0.5092], ["Si", 0.681, 0.2986, 0.7568], ["Si", 0.1475, 0.6559, 0.5241], ["O", 0.0298, 0.5668, 0.7412], ["O", 0.2606, 0.0615, 0.6911], ["Si", 0.4484, 0.6394, 0.7689], ["O", 0.0843, 0.7632, 0.3795], ["N", 0.2083, 0.6211, 0.2953], ["O", 0.6124, 0.5316, 0.4697], ["O", 0.8317, 0.9564, 0.4426], ["O", 0.3244, 0.858, 0.3423], ["Si", 0.9024, 0.1859, 0.5544], ["O", 0.9754, 0.2482, 0.2482], ["Si", 0.2617, 0.2005, 0.7006], ["Sc", 0.2978, 0.4366, 0.3775], ["O", 0.1719, 0.2149, 0.657], ["O", 0.7756, 0.6723, 0.6842], ["Si", 0.7901, 0.3933, 0.3083], ["Si", 0.1794, 0.8541, 0.3372], ["O", 0.7103, 0.4493, 0.7381], ["Sc", 0.5681, 0.4936, 0.7195], ["Si", 0.6186, 0.0675, 0.437], ["O", 0.9775, 0.5946, 0.522], ["Si", 0.8592, 0.5152, 0.562], ["O", 0.9934, 0.153, 0.8929], ["Sc", 0.7486, 0.8499, 0.7108], ["H", 0.4931, 0.7812, 0.2788], ["H", 0.0013, 0.5966, 0.1965], ["H", 0.6484, 0.212, 0.2587], ["H", 0.1887, 0.5233, 0.2963], ["H", 0.3488, 0.411, 0.789], ["H", 0.5689, 0.99, 0.8725], ["H", 0.9756, 0.1246, 0.9259], ["H", 0.5314, 0.1706, 0.8118]]}, "structure_after_r2scan": {"lattice_angstrom": [[11.424, 0.0, 0.0], [-5.712, 9.894, 0.0], [0.0, 0.0, 27.882]], "sites_fractional": [["W", 0.0705, 0.6155, 0.0621], ["Se", 0.7365, 0.2826, 0.0022], ["Se", 0.7358, 0.2821, 0.1222], ["W", 0.2359, 0.9488, 0.0618], ["Se", 0.903, 0.6158, 0.0026], ["Se", 0.9024, 0.6152, 0.1215], ["W", 0.0708, 0.1158, 0.0625], ["Se", 0.7366, 0.7825, 0.0022], ["Se", 0.7362, 0.7822, 0.1224], ["W", 0.2357, 0.4484, 0.062], ["Se", 0.9023, 0.1153, 0.0037], ["Se", 0.9026, 0.1155, 0.1222], ["W", 0.4028, 0.7828, 0.0617], ["Se", 0.0696, 0.4491, 0.002], ["Se", 0.0704, 0.4491, 0.1222], ["W", 0.4026, 0.2823, 0.0621], ["Se", 0.0691, 0.9492, 0.0021], ["Se", 0.07, 0.949, 0.1223], ["W", 0.57, 0.6157, 0.0621], ["Se", 0.2361, 0.2819, 0.0021], ["Se", 0.2368, 0.283, 0.1223], ["W", 0.7351, 0.9477, 0.0626], ["Se", 0.4028, 0.6154, 0.0021], ["Se", 0.4025, 0.6158, 0.1217], ["W", 0.57, 0.1156, 0.062], ["Se", 0.2357, 0.782, 0.0017], ["Se", 0.2373, 0.7834, 0.1215], ["W", 0.735, 0.4481, 0.0621], ["Se", 0.4034, 0.116, 0.0021], ["Se", 0.4029, 0.1153, 0.1218], ["W", 0.9031, 0.7832, 0.0623], ["Se", 0.5689, 0.4487, 0.0021], ["Se", 0.5689, 0.4486, 0.122], ["W", 0.9033, 0.2837, 0.0624], ["Se", 0.5702, 0.9492, 0.0021], ["Se", 0.5688, 0.9485, 0.122], ["O", 0.9451, 0.4534, 0.592], ["Si", 0.4501, 0.1313, 0.5888], ["O", 0.9995, 0.2563, 0.611], ["N", 0.7694, 0.2805, 0.2694], ["Si", 0.2617, 0.1715, 0.3233], ["O", 0.0009, 0.3668, 0.428], ["O", 0.688, 0.4412, 0.3203], ["O", 0.524, 0.1068, 0.5415], ["Si", 0.3059, 0.5578, 0.5953], ["O", 0.6109, 0.2742, 0.8042], ["N", 0.2565, 0.4647, 0.4465], ["O", 0.1363, 0.8521, 0.645], ["O", 0.1798, 0.387, 0.3238], ["Si", 0.0235, 0.4156, 0.6307], ["O", 0.4744, 0.9193, 0.8786], ["O", 0.2213, 0.5687, 0.5482], ["Si", 0.4626, 0.1958, 0.4412], ["Si", 0.6286, 0.0856, 0.5756], ["O", 0.4534, 0.9279, 0.7807], ["Si", 0.4266, 0.8333, 0.8289], ["O", 0.21, 0.2267, 0.7443], ["Si", 0.8633, 0.3654, 0.4137], ["O", 0.1418, 0.1593, 0.2895], ["O", 0.7451, 0.2412, 0.4418], ["Si", 0.1508, 0.8882, 0.587], ["Si", 0.0938, 0.6543, 0.2727], ["O", 0.8499, 0.355, 0.3564], ["O", 0.3599, 0.6534, 0.7376], ["O", 0.4924, 0.0703, 0.4423], ["O", 0.8694, 0.7416, 0.4247], ["O", 0.6783, 0.0162, 0.4824], ["O", 0.9269, 0.8772, 0.7472], ["Si", 0.9438, 0.0677, 0.8482], ["O", 0.861, 0.3484, 0.7696], ["O", 0.4536, 0.7138, 0.4696], ["Sc", 0.0262, 0.6934, 0.4401], ["O", 0.9931, 0.9571, 0.8406], ["O", 0.469, 0.2787, 0.5999], ["Si", 0.895, 0.8881, 0.4055], ["Si", 0.7517, 0.6586, 0.6262], ["O", 0.0581, 0.9896, 0.4013], ["O", 0.2914, 0.0351, 0.5869], ["O", 0.6512, 0.0167, 0.3869], ["Si", 0.9924, 0.4289, 0.7368], ["Si", 0.0211, 0.1532, 0.6522], ["O", 0.2443, 0.2352, 0.3753], ["Sc", 0.5565, 0.9797, 0.7181], ["O", 0.9481, 0.3805, 0.6806], ["Si", 0.1728, 0.1319, 0.4223], ["O", 0.9244, 0.0037, 0.6341], ["Si", 0.3507, 0.7374, 0.3337], ["O", 0.9427, 0.7075, 0.8013], ["Si", 0.4681, 0.4183, 0.604], ["Si", 0.6899, 0.868, 0.8112], ["N", 0.4634, 0.6845, 0.5912], ["O", 0.2019, 0.7901, 0.5609], ["O", 0.2499, 0.0309, 0.3351], ["O", 0.7106, 0.8008, 0.5065], ["O", 0.0255, 0.3095, 0.5162], ["O", 0.1062, 0.2012, 0.4536], ["Si", 0.9132, 0.8296, 0.804], ["N", 0.5482, 0.3089, 0.3977], ["O", 0.5396, 0.483, 0.5504], ["O", 0.7546, 0.7705, 0.8164], ["O", 0.184, 0.5139, 0.6357], ["Sc", 0.9557, 0.7002, 0.7321], ["O", 0.9715, 0.1567, 0.7059], ["O", 0.4183, 0.3543, 0.6833], ["Sc", 0.7052, 0.551, 0.4084], ["N", 0.5223, 0.7553, 0.8173], ["O", 0.2686, 0.728, 0.8248], ["Si", 0.2424, 0.9247, 0.6894], ["O", 0.6238, 0.8802, 0.6665], ["O", 0.7848, 0.2008, 0.564], ["O", 0.5199, 0.5017, 0.3621], ["O", 0.9166, 0.1662, 0.3245], ["O", 0.4477, 0.4901, 0.776], ["O", 0.1293, 0.8057, 0.2881], ["Si", 0.1004, 0.3398, 0.4626], ["N", 0.197, 0.6817, 0.4657], ["O", 0.5959, 0.5312, 0.6371], ["O", 0.6068, 0.6829, 0.7321], ["Sc", 0.5362, 0.6557, 0.517], ["O", 0.092, 0.6339, 0.2154], ["O", 0.4992, 0.2807, 0.4918], ["O", 0.8128, 0.864, 0.3565], ["Si", 0.7786, 0.9559, 0.4924], ["O", 0.8383, 0.6065, 0.5967], ["Si", 0.5347, 0.369, 0.3454], ["Si", 0.069, 0.2502, 0.2979], ["O", 0.9978, 0.1661, 0.8019], ["O", 0.4144, 0.2801, 0.3066], ["Si", 0.8408, 0.1795, 0.2716], ["O", 0.777, 0.9915, 0.8496], ["O", 0.5555, 0.1076, 0.6242], ["O", 0.8626, 0.5065, 0.4254], ["O", 0.3615, 0.8885, 0.6909], ["Si", 0.0712, 0.231, 0.7529], ["O", 0.3289, 0.4235, 0.5982], ["N", 0.0156, 0.8844, 0.565], ["Si", 0.3077, 0.6354, 0.4452], ["O", 0.1521, 0.8491, 0.736], ["Sc", 0.7176, 0.9566, 0.3346], ["O", 0.625, 0.9444, 0.5774], ["O", 0.3403, 0.6541, 0.3834], ["O", 0.9439, 0.5484, 0.2936], ["Sc", 0.2549, 0.7444, 0.7552], ["Si", 0.6025, 0.8195, 0.6124], ["O", 0.2955, 0.1193, 0.4437], ["O", 0.104, 0.3861, 0.751], ["O", 0.7291, 0.0243, 0.266], ["O", 0.506, 0.7821, 0.3128], ["O", 0.7115, 0.941, 0.7581], ["O", 0.7392, 0.4282, 0.5306], ["N", 0.7403, 0.7886, 0.6014], ["O", 0.6432, 0.1743, 0.7224], ["N", 0.8865, 0.0369, 0.5412], ["Si", 0.9002, 0.9216, 0.5803], ["Si", 0.6057, 0.4272, 0.5101], ["Si", 0.7039, 0.3058, 0.7561], ["Si", 0.1659, 0.665, 0.5254], ["O", 0.0567, 0.5898, 0.7356], ["O", 0.3016, 0.087, 0.6927], ["Si", 0.4757, 0.6488, 0.7673], ["O", 0.1131, 0.7854, 0.3824], ["N", 0.2245, 0.6366, 0.2956], ["O", 0.6301, 0.5419, 0.4708], ["O", 0.8549, 0.9715, 0.4423], ["O", 0.3479, 0.8745, 0.3418], ["Si", 0.9213, 0.1957, 0.553], ["O", 0.996, 0.2604, 0.2481], ["Si", 0.2818, 0.2165, 0.6945], ["Sc", 0.3196, 0.4528, 0.3763], ["O", 0.1764, 0.1988, 0.6511], ["O", 0.8055, 0.6899, 0.6811], ["Si", 0.8113, 0.4091, 0.309], ["Si", 0.2039, 0.8733, 0.3386], ["O", 0.7183, 0.4452, 0.7325], ["Sc", 0.5859, 0.4988, 0.7155], ["Si", 0.6383, 0.0797, 0.4366], ["O", 0.9952, 0.6039, 0.5203], ["Si", 0.8769, 0.5229, 0.5601], ["O", 0.0112, 0.1624, 0.8942], ["Sc", 0.7704, 0.8576, 0.7063], ["H", 0.5103, 0.7875, 0.2781], ["H", 0.0139, 0.6205, 0.1975], ["H", 0.6803, 0.2387, 0.2517], ["H", 0.2052, 0.539, 0.295], ["H", 0.3557, 0.4143, 0.7797], ["H", 0.5678, 0.9622, 0.8879], ["H", 0.9695, 0.132, 0.9254], ["H", 0.5542, 0.1793, 0.8112]]}, "definitions": "The barrier for holes is the channel's valence edge less the insulator's, and that for electrons is the insulator's conduction edge less the channel's. By our own rule, the glass's valence edge passes over one filled level for every 20 anions, which in oxides usually puts it 0.2 to 0.7 eV under the highest, and with nitrogen can put it further. Its conduction edge passes over up to as many empty levels that are spread over fewer than ten atoms.", "run_times": ["r²SCAN and HSE06 on the channel in our DFT code, 2 runs (3 to 12 atoms): 24 to 45 s each on 16 vCPUs (AMD EPYC, Intel Xeon).", "melt, quench and vibrations of the glass with PET-MAD, 6 runs (115 atoms): 2,435 to 3,350 s each on 4 vCPUs (AMD EPYC).", "r²SCAN relaxation of the glass in our DFT code, 6 runs (115 atoms): 192 to 335 s each on 16 vCPUs (AMD EPYC, Intel Xeon).", "levels of the glass in our DFT code, once with HSE06 and twice with dielectric-dependent PBE0, 6 runs (115 atoms): 290 to 438 s each on 16 vCPUs (AMD EPYC, Intel Xeon).", "melt and quench of the film with PET-MAD, 16 runs (152 atoms): 2,594 to 3,321 s each on 4 vCPUs (AMD EPYC).", "relaxation of the sheet on the film with PET-MAD and D3, 16 runs (188 atoms): 354 to 867 s each on 4 vCPUs (AMD EPYC, Intel Xeon).", "r²SCAN+rVV10 relaxation of the stack in our DFT code, 16 runs (188 atoms): 85 to 270 s each on 16 vCPUs (AMD EPYC, Intel Xeon)."]}